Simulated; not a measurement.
{"formula": "SrCaGa3", "space_group": "Cmcm", "property": "electric field gradients and quadrupole couplings", "method": {"name": "r²SCAN", "program": "dft", "known_error": "In our tests on 74 crystals, 83 quadrupole couplings of various elements lay typically 10% from the measured ones, and within 25% four times in five, though small ones can be far off."}, "notes": ["The gradients are for atoms at rest. Vzz is the tensor's principal value of largest size. A coupling is the size of eQVzz/h, for the isotope's tabulated quadrupole moment Q (Stone, IAEA, INDC(NDS)-0833, 2021). A site's number counts its element's sites in the structure's order."], "caution": "Some of these results are doubtful; see the notes after them.", "structure": {"cell": {"a": 4.669, "b": 25.992, "c": 4.288}, "sites": [["Sr", "4c", 0, 0.0722, 0.25], ["Ca", "4c", 0, 0.7962, 0.25], ["Ga", "4c", 0, 0.3795, 0.25], ["Ga", "4c", 0, 0.4761, 0.25], ["Ga", "4c", 0, 0.6717, 0.25]], "relaxed_in": "r²SCAN", "starting_structure": "a calculated one from the Alexandria database"}, "values": {"sites": {"Sr": {"Vzz_1e21_V_per_m2": -0.62, "asymmetry": 0.63, "isotope": "87Sr", "quadrupole_coupling_size_MHz": 4.59, "highest_NQR_line_MHz": 0.739}, "Ca": {"Vzz_1e21_V_per_m2": -0.8, "asymmetry": 0.36, "isotope": "43Ca", "quadrupole_coupling_size_MHz": 0.789, "highest_NQR_line_MHz": 0.167}, "Ga1": {"Vzz_1e21_V_per_m2": -2.99, "asymmetry": 0.65, "Vzz_axis": "along c", "isotope": "69Ga", "quadrupole_coupling_size_MHz": 12.3, "highest_NQR_line_MHz": 6.6}, "Ga2": {"Vzz_1e21_V_per_m2": 3.1, "asymmetry": 0.68, "Vzz_axis": "along a", "isotope": "69Ga", "quadrupole_coupling_size_MHz": 12.8, "highest_NQR_line_MHz": 6.88}, "Ga3": {"Vzz_1e21_V_per_m2": 4.11, "asymmetry": 0.14, "Vzz_axis": "along a", "isotope": "69Ga", "quadrupole_coupling_size_MHz": 17.0, "highest_NQR_line_MHz": 8.53}}}, "ground_state": {"method": "r²SCAN", "program": "dft", "energy_above_hull_meV_per_atom": 11, "magnetic_order": "none"}, "notes_on_the_results": {"notes": ["By Löwdin's projections, Ga1's p orbital along the axis of Vzz holds 0.76 electrons, and the two across it 0.80 each on average; Ga2's p orbital along the axis of Vzz holds 0.80 electrons, and the two across it 0.75 each on average; Ga3's p orbital along the axis of Vzz holds 0.85 electrons, and the two across it 0.86 each on average. These counts move charge from anions to cations, so they compare only between sites with like neighbours, and to about 0.03 electron. In our tests an imbalance of under 0.2 electron followed the gradient poorly.", "At Sr and Ca, a coarser mesh of k-points may change the gradient by up to a quarter, or by 0.04 × 10²¹ V/m² where it is small."]}, "run_times": {"this_property": ["r²SCAN single point with electric field gradients, 2 runs (10 atoms): 14 s (720 k-points) and 33 s (1,728 k-points) on 16 vCPUs (AMD EPYC).", "r²SCAN single point (10 atoms, 336 k-points): 48 s on 4 vCPUs (AMD EPYC).", "Together these used 16 vCPU-minutes."]}}